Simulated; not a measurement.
{"material": "amorphous Si₅₃Zn₃₈B₉ oxide", "family": "silicate glasses and oxynitrides", "design": {"base": "Si", "second": "Zn", "second_percent": 38, "third": "B", "third_percent": 9, "fourth": null, "fourth_percent": 0, "nitrogen": 0}, "nominal_atomic_percent": {"B": 3.5, "O": 61.17, "Si": 20.58, "Zn": 14.76}, "method": "One cell of this glass, which learned potentials quenched from the melt and DFT then relaxed. One cell's values scatter about the glass's. Springs kept the hot anions from pairing. So fast a quench leaves more disorder than a real glass has, and the composition may really crystallise or unmix. VASP then calculated the cells in r²SCAN+rVV10 at one k-point, without spin. A learned potential proposes how the ions follow a strain or a field, and directions in which it slides are pinned. That can leave one cell's modulus a fifth too high. The moduli are Voigt's averages, an upper bound. Neighbours are counted within 1.32 times the cation's usual distance to its three nearest anions, and their means are over the cations. The mean bond length averages each kind of bond's median. The formation energy is from the elements' crystals and molecules, with no correction. The electrons' responses are plain r²SCAN's. The spectrum is of independent electrons on a finer mesh, with the empty bands raised by HSE06's shift. Tauc's line is fitted where α is 30,000 to 200,000 per cm, and no gap is given where it ends well below the cells' lowest transitions. The index is at 633 nm, from ε∞ in a finite field, with that spectrum's dispersion.", "check_against_measurements": {"summary": "Against measurements on dense films and bulk glasses of oxides and oxynitrides, this method's mean error, and its root-mean-square error in a change, were: density 1% low and 5% (45 cases); Young's modulus 18% low and 21% (29 cases); index 1% high and 3% (34 cases); dielectric constant κ 3% low and 37% (76 cases); Tauc gap 13% low and 23% (31 cases, and 1 with no value). Over amorphous materials of all sorts, they were 1% high and 2% for 50 bond lengths, and 1% high and 13% for 53 coordination numbers. No formation energy or thermal conductivity was compared.", "properties": {"density": {"bar": "met", "least_change_taken_as_resolved": "12%"}, "Young's modulus": {"bar": "missed, with an error in a change of 21% (23% among films), against a bar of 11% and 64% for predicting no change", "least_change_taken_as_resolved": "26%"}, "refractive index": {"bar": "missed, with an error in a change of 4.1% among films, against a bar of 3.5% and 19% for predicting no change", "least_change_taken_as_resolved": "7%"}, "dielectric constant κ": {"bar": "missed, with an error in a change of 37% (45% among films), against a bar of 15% and 90% for predicting no change", "least_change_taken_as_resolved": "57%"}, "Tauc gap": {"bar": "missed, with an error in a change of 23%, against a bar of 9% and 39% for predicting no change", "least_change_taken_as_resolved": "26%"}, "mean bond length": {"bar": "missed, with an error in a change of 2.7% among films, against a bar of 2% and 22% for predicting no change", "least_change_taken_as_resolved": "4%"}, "mean coordination number": {"bar": "missed, with an error in a change of 13% (15% among films), against a bar of 10% and 69% for predicting no change", "least_change_taken_as_resolved": "17%"}}}, "atoms_in_the_cell": {"B": 4, "O": 63, "Si": 21, "Zn": 15}, "density_g_per_cm3": 3.08, "youngs_modulus_gpa": 59.135, "mean_coordination": 3.925, "mean_bond_length_angstrom": 1.737, "formation_energy_ev_per_atom": -2.488, "bulk_modulus_gpa": 39.3, "shear_modulus_gpa": 23.669, "failures": [], "structure_from_the_learned_potential": {"cubic_cell_side_angstrom": 11.248, "positions_angstrom": {"B": [[9.325, 1.332, 9.009], [2.038, 2.708, 3.066], [3.759, 9.541, 1.096], [4.911, 10.844, 10.6]], "O": [[4.926, 2.352, 9.029], [5.717, 0.888, 6.705], [0.098, 7.212, 4.331], [9.711, 2.412, 9.959], [8.145, 1.788, 8.168], [8.155, 11.14, 3.402], [7.89, 9.506, 5.334], [10.854, 5.857, 6.663], [6.494, 9.319, 3.061], [0.303, 3.372, 8.29], [3.974, 8.538, 4.765], [1.102, 7.949, 6.737], [2.805, 2.711, 1.954], [6.144, 1.324, 1.666], [6.072, 3.861, 2.649], [9.702, 7.019, 8.825], [5.579, 1.678, 4.164], [9.213, 8.722, 3.198], [10.576, 9.314, 8.159], [1.319, 8.241, 9.538], [0.159, 10.728, 10.731], [8.305, 6.271, 6.678], [10.508, 1.062, 8.107], [2.033, 6.346, 2.903], [0.809, 1.558, 6.076], [5.501, 9.238, 6.934], [10.736, 4.757, 10.612], [3.967, 2.775, 6.094], [10.332, 1.196, 4.069], [1.636, 1.484, 3.507], [8.177, 1.178, 5.64], [1.97, 5.755, 5.451], [9.374, 0.063, 1.006], [10.77, 3.258, 1.551], [5.867, 10.794, 9.635], [8.962, 0.161, 9.664], [3.187, 5.814, 9.354], [2.426, 1.372, 8.641], [10.876, 5.898, 1.864], [1.622, 4.737, 0.733], [0.906, 10.521, 4.48], [5.979, 7.095, 5.515], [5.68, 6.494, 2.286], [4.944, 9.885, 0.358], [3.75, 10.08, 2.34], [2.861, 8.733, 0.494], [4.061, 5.025, 3.784], [9.282, 4.563, 8.449], [1.696, 10.244, 7.829], [5.436, 5.301, 7.911], [9.78, 2.942, 6.39], [1.698, 3.824, 3.773], [3.592, 0.297, 5.324], [4.2, 4.727, 1.051], [7.05, 3.509, 6.406], [0.528, 8.406, 2.016], [9.391, 9.061, 10.546], [3.835, 7.208, 7.134], [7.93, 8.877, 8.255], [8.039, 2.407, 3.277], [3.898, 0.505, 10.637], [5.027, 7.566, 9.451], [2.95, 2.964, 10.64]], "Si": [[6.411, 2.316, 2.883], [2.925, 3.806, 0.749], [11.05, 2.298, 7.165], [7.974, 9.558, 3.69], [9.752, 10.637, 10.859], [4.384, 6.413, 8.482], [0.536, 6.944, 2.715], [0.02, 4.626, 0.908], [5.025, 5.071, 2.422], [4.742, 8.046, 6.113], [2.485, 5.231, 4.004], [0.589, 0.877, 4.552], [10.367, 3.803, 9.383], [8.715, 1.197, 4.101], [3.563, 1.82, 9.714], [8.222, 2.481, 6.653], [4.725, 1.493, 5.527], [9.357, 8.594, 8.966], [9.547, 5.935, 7.631], [0.912, 8.85, 8.085], [0.696, 6.694, 5.812]], "Zn": [[4.82, 3.577, 7.532], [2.619, 0.43, 6.946], [6.663, 10.651, 6.145], [9.833, 1.821, 1.053], [2.958, 10.108, 4.114], [5.719, 10.826, 2.126], [7.635, 8.021, 6.462], [5.371, 7.802, 3.514], [6.34, 1.104, 8.613], [0.922, 9.007, 0.146], [6.088, 8.994, 8.895], [6.618, 5.37, 6.317], [0.879, 0.234, 9.14], [3.033, 7.416, 10.346], [10.906, 9.365, 3.557]]}}, "structure_relaxed_by_dft": {"cubic_cell_side_angstrom": 11.223, "positions_angstrom": {"B": [[9.307, 1.331, 8.983], [2.046, 2.711, 3.052], [3.744, 9.505, 1.101], [4.897, 10.815, 10.571]], "O": [[4.918, 2.356, 9.01], [5.706, 0.896, 6.695], [0.11, 7.207, 4.335], [9.71, 2.4, 9.95], [8.134, 1.801, 8.144], [8.136, 11.1, 3.385], [7.869, 9.484, 5.329], [10.849, 5.821, 6.65], [6.46, 9.288, 3.069], [0.316, 3.371, 8.275], [3.93, 8.494, 4.765], [1.093, 7.938, 6.731], [2.833, 2.723, 1.951], [6.108, 1.315, 1.628], [6.065, 3.848, 2.629], [9.68, 7.004, 8.793], [5.587, 1.654, 4.14], [9.188, 8.676, 3.202], [10.54, 9.306, 8.134], [1.285, 8.21, 9.537], [0.147, 10.713, 10.71], [8.301, 6.24, 6.638], [10.491, 1.063, 8.077], [2.044, 6.359, 2.897], [0.821, 1.561, 6.055], [5.449, 9.23, 6.928], [10.719, 4.752, 10.603], [3.963, 2.79, 6.045], [10.312, 1.184, 4.048], [1.629, 1.488, 3.483], [8.158, 1.178, 5.611], [1.996, 5.756, 5.442], [9.337, 0.075, 1.012], [10.771, 3.246, 1.563], [5.868, 10.768, 9.618], [8.933, 0.158, 9.632], [3.166, 5.767, 9.359], [2.417, 1.387, 8.599], [10.86, 5.901, 1.872], [1.632, 4.743, 0.749], [0.911, 10.494, 4.484], [5.954, 7.082, 5.518], [5.702, 6.494, 2.272], [4.926, 9.863, 0.361], [3.742, 10.038, 2.349], [2.844, 8.698, 0.502], [4.072, 5.029, 3.758], [9.261, 4.544, 8.438], [1.71, 10.213, 7.844], [5.437, 5.289, 7.914], [9.766, 2.945, 6.36], [1.702, 3.831, 3.758], [3.588, 0.295, 5.305], [4.215, 4.732, 1.024], [7.023, 3.503, 6.382], [0.522, 8.417, 2.03], [9.359, 9.038, 10.527], [3.81, 7.17, 7.143], [7.899, 8.855, 8.232], [8.027, 2.387, 3.232], [3.875, 0.493, 10.591], [4.989, 7.55, 9.456], [2.926, 2.956, 10.611]], "Si": [[6.398, 2.301, 2.849], [2.935, 3.812, 0.736], [11.039, 2.304, 7.138], [7.947, 9.522, 3.683], [9.713, 10.617, 10.841], [4.364, 6.377, 8.491], [0.542, 6.95, 2.719], [0.029, 4.625, 0.924], [5.038, 5.07, 2.396], [4.705, 8.02, 6.119], [2.498, 5.234, 3.99], [0.594, 0.879, 4.537], [10.357, 3.801, 9.374], [8.698, 1.188, 4.073], [3.548, 1.822, 9.683], [8.207, 2.481, 6.623], [4.721, 1.495, 5.503], [9.327, 8.576, 8.947], [9.535, 5.909, 7.607], [0.9, 8.83, 8.081], [0.71, 6.677, 5.809]], "Zn": [[4.82, 3.568, 7.5], [2.63, 0.4, 6.936], [6.629, 10.617, 6.136], [9.814, 1.837, 1.001], [2.939, 10.068, 4.114], [5.704, 10.797, 2.133], [7.627, 7.987, 6.44], [5.324, 7.777, 3.51], [6.341, 1.115, 8.615], [0.904, 8.999, 0.168], [6.061, 8.962, 8.884], [6.596, 5.361, 6.303], [0.875, 0.254, 9.126], [2.998, 7.391, 10.325], [10.867, 9.349, 3.592]]}}, "run_times": ["melt and quench on the learned potential PET-MAD-S 1.6, 5 runs (100 to 103 atoms): 7,271 to 8,319 s each on 4 vCPUs (AMD EPYC).", "r²SCAN+rVV10 relaxation in VASP, 6 runs (98 to 103 atoms): 591 to 2,448 s each on 16 vCPUs (AMD EPYC).", "r²SCAN response to a field in VASP, 4 runs (98 to 103 atoms): 847 to 2,082 s each on 16 vCPUs (AMD EPYC, Intel Xeon).", "r²SCAN+rVV10 force constants in VASP, 4 runs (98 to 103 atoms): 903 to 1,149 s each on 16 vCPUs (AMD EPYC, Intel Xeon).", "r²SCAN+rVV10 elastic constants in VASP, 6 runs (98 to 103 atoms): 1,587 to 2,185 s each on 16 vCPUs (AMD EPYC, Intel Xeon).", "HSE06 levels in VASP, 4 runs (98 to 103 atoms): 134 to 297 s each on 16 vCPUs (AMD EPYC, Intel Xeon).", "r²SCAN optical spectrum in VASP, 4 runs (98 to 103 atoms): 550 to 1,026 s each on 16 vCPUs (AMD EPYC, Intel Xeon).", "melt and quench on the learned potential PET-MAD-S 1.6 (98 atoms): 2,385 s on 16 vCPUs (AMD EPYC).", "r²SCAN response to a field in VASP (again, by damped steps, as the Born charges had missed their sum rule) (98 atoms): 2,006 s on 16 vCPUs (AMD EPYC)."]}